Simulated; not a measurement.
{"formula": "SrB6", "space_group": "Pm-3m", "property": "the gap and the moments in HISS, a hybrid with two range separations", "method": {"name": "a middle-range hybrid, starting from the crystal as relaxed in r²SCAN", "program": "dft", "run_in": "HISS", "in_general": "HISS has exact exchange only at middle range (Lucero et al., 2012). Spin–orbit coupling and zero-point motion are left out. Allowing for those, in our tests it usually beat HSE06 in main-group semiconductors above 1.5 eV (tetrahedral ones mostly within 0.3), copper and silver halides, and wide-gap ionic crystals, though there it stays too narrow. Narrower gaps were too wide, and transition-metal oxides' by up to 3 eV. The DFT code gives the levels and the moments, and our own scripts find the band edges among them.", "caveats": ["The authors of HISS fitted its three parameters partly to the band gaps of a small set of solids, and this crystal may have been among them."]}, "notes": ["The DFT code calculated the crystal as relaxed in r²SCAN, with no atom moved, in HISS, which has exact exchange only at middle range, on PBE: at most 36%, where two electrons are 0.8 Å apart, and none where they meet or are far apart."], "structure": {"cell": {"a": 4.189}, "sites": [["Sr", "1a", 0, 0, 0], ["B", "6f", 0.2035, 0.5, 0.5]], "relaxed_in": "r²SCAN", "starting_structure": "a measured one from the Crystallography Open Database"}, "values": {"band_gap_by_HISS_in_eV": 0.6, "excess_of_the_least_direct_gap_over_the_band_gap_by_HISS_in_eV": 0}, "notes_on_the_results": {"notes": ["Band gap (HISS): 0.60 eV, direct, at X.", "Band gap (r²SCAN): none, or under 0.05 eV, as the valence and conduction bands touch or nearly do. They are at most 0.02 eV apart, and the search goes no further. The density of states at the Fermi level, averaged over about 0.1 eV, is under 0.02 per eV per atom."]}, "run_times": {"this_calculation": ["HISS single point (7 atoms, 256 k-points): 7 s on 16 vCPUs (AMD EPYC).", "HISS single point with band energies (7 atoms, 256 k-points, bands at 4 k-points): 24 s on 16 vCPUs (AMD EPYC).", "Together these used 8.3 vCPU-minutes."]}}